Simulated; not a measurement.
{"formula": "SiOF2", "space_group": "Pnna", "property": "dielectric response", "method": {"name": "r²SCAN perturbation theory for the field, and r²SCAN+rVV10 finite displacements for the vibrations, at 0 K", "program": "dft", "known_error": "In our tests against measurements, in r²SCAN, electronic permittivities of main-group and closed-shell compounds were typically 4% too high (65 crystals)."}, "notes": ["The indices and the reflectance, at normal incidence, hold well below the gap and above the vibrations, and the polarisability is by Clausius and Mossotti's relation. A single permittivity is a mean over directions, and the single index and the reflectance follow from the mean electronic permittivity. The principal indices are listed lowest first, and the birefringence is their spread.", "Tensors have x along a and y in the plane of a and b, and a Born tensor is that of the atom at its site's listed position, with a row for each direction of the field.", "The listed frequencies are harmonic, at Γ and transverse, with each degenerate set given once, and a negative one is imaginary. Stability away from Γ wasn't calculated.", "The remaining notes are on the crystal's structure and ground state.", "The gap of a halide in r²SCAN+rVV10 is typically 25 to 35% too narrow, by our tests."], "caution": "Some of these results are doubtful; see the notes after them.", "values": {"static_permittivity": null, "electronic_permittivity": 1.77, "ionic_permittivity": null, "refractive_index": 1.33, "principal_refractive_indices": [1.312, 1.321, 1.353], "birefringence": 0.041, "reflectance_below_the_gap": 0.02, "electronic_polarisability_Å3_per_formula_unit": 3.12, "static_permittivity_tensor": null, "electronic_permittivity_tensor": [[1.72, 0, 0], [0, 1.83, 0], [0, 0, 1.74]], "born_charges_e": [{"site": "Si", "mean": 2.89, "tensor": [[2.5, 0.03, 0], [-0.35, 3.37, 0], [0, 0, 2.82]]}, {"site": "O", "mean": -1.4, "tensor": [[-0.94, 0, 0], [0, -2.01, -0.71], [0, -0.55, -1.25]]}, {"site": "F", "mean": -0.75, "tensor": [[-0.78, 0.13, 0.24], [0.09, -0.68, -0.08], [0.23, -0.1, -0.78]]}], "infrared_active_frequencies_cm-1": [-5, 47, 84, 211, 236, 298, 306, 397, 453, 455, 839, 861, 977, 996, 1058, 1117], "permittivity_that_each_adds": null, "other_optical_frequencies_cm-1": [-19, -6, 49, 61, 111, 116, 167, 188, 213, 233, 233, 236, 311, 317, 397, 405, 407, 457, 476, 593, 593, 840, 881, 968, 968, 982, 1001, 1057, 1178], "highest_polar_longitudinal_frequency_cm-1": 1178}, "structure": {"cell": {"a": 4.6, "b": 4.613, "c": 12.118}, "sites": [["Si", "4c", 0.25, 0, 0.1745], ["O", "4d", 0.1063, 0.25, 0.25], ["F", "8e", 0.0107, 0.6431, 0.3994]], "relaxed_in": "r²SCAN+rVV10", "starting_structure": "a calculated one from the Alexandria database"}, "ground_state": {"method": "r²SCAN+rVV10", "program": "dft", "energy_above_hull_meV_per_atom": 63, "magnetic_order": "none"}, "notes_on_the_results": {"notes": ["The static permittivity is too unsure to count as a result. A polar vibration, at 5i cm⁻¹, is too near zero to tell whether the crystal would distort, since for such a vibration a real frequency under 29 cm⁻¹ can't be told from an imaginary one. From the electrons and the real vibrations alone, the static permittivity would be 2.37 along a, 3.09 along b and 2.48 along c, with a mean of 2.65.", "The lowest optical vibration's kinetic energy is 60% F, 26% Si and 14% O, and the highest one's 66% O and 31% Si.", "The structure's symmetry forbids piezoelectricity.", "The remaining notes are on the crystal's structure and ground state.", "The crystal lies 63 meV per atom above another structure of this formula, one from our own calculations in space group P2_12_12_1."]}, "run_times": {"this_property": ["r²SCAN+rVV10 finite-difference Γ-point phonons with their ground state (16 atoms, 32 k-points): 26 s on 16 vCPUs (AMD EPYC).", "r²SCAN DFPT permittivity and Born charges with their ground state (16 atoms, 32 k-points, further k-points of its own for the field's response): 17 s on 16 vCPUs (AMD EPYC).", "Together these used 11 vCPU-minutes."]}}